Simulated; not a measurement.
{"formula": "BiAu5S4", "space_group": "P-1", "property": "spin–orbit splittings at the band edges", "method": {"name": "r²SCAN with spin–orbit coupling", "program": "dft", "known_error": "In our tests on 11 semiconductors with no atom heavier than tellurium, r²SCAN's split-off energies were typically 5% under the measured ones (in Carrier and Wei, arXiv:cond-mat/0403409), while its gaps are usually too narrow, and its spin splittings have had only one test against measurement (Sakano et al., arXiv:1205.3005)."}, "notes": ["The bands, and so the gap, were made self-consistent with spin–orbit coupling, with no atom moved.", "The remaining notes are on the crystal's structure and ground state.", "Without spin–orbit coupling, the gap in r²SCAN of a compound of Pb, Bi or Po can be far wider than the real one, as it is in PbTe and Bi₂Te₃.", "With spin–orbit coupling a gap in r²SCAN is usually too narrow, so it needn't be nearer the real one than the gap without."], "structure": {"cell": {"a": 4.277, "b": 7.689, "c": 7.667, "alpha": 109.27, "beta": 96.96, "gamma": 90.89}, "sites": [["Bi", "1a", 0, 0, 0], ["Au", "1c", 0, 0.5, 0], ["Au", "2i", 0.2082, 0.7959, 0.478], ["Au", "2i", 0.4187, 0.4876, 0.7404], ["S", "2i", 0.1388, 0.2259, 0.7845], ["S", "2i", 0.4557, 0.7966, 0.7627]], "relaxed_in": "r²SCAN", "starting_structure": "a calculated one from the Alexandria database"}, "values": {"r²SCAN_gap_without_the_coupling_eV": 0.21, "r²SCAN_gap_with_the_coupling_eV": 0.0}, "ground_state": {"method": "r²SCAN", "program": "dft", "energy_above_hull_meV_per_atom": 98, "magnetic_order": "none"}, "notes_on_the_results": {"notes": ["With the coupling any gap is under 0.05 eV in this functional, so there are no band edges to tell of.", "HSE06 with the coupling keeps a gap, of 0.16 eV.", "The remaining notes are on the crystal's structure and ground state.", "Spin–orbit coupling takes the ground state's density of states at the Fermi level from 0.00 to 0.03 per eV per atom."]}, "run_times": {"this_property": ["r²SCAN+SOC single point with band energies (10 atoms, 60 k-points, with a search for the band edges over many further k-points): 27 s on 16 vCPUs (Intel Xeon)."]}}